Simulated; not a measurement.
{"formula": "K2CaSnSe4", "space_group": "I-42m", "property": "band gap", "method": {"name": "HSE06, without phonons or spin–orbit coupling, but for the values that name the coupling", "program": "dft", "known_error": "In our tests on 150 semiconductors to which it gave 1 to 4 eV, HSE06 missed the measured gap by 0.3 eV on average, and was up to about 1 eV too narrow in ionic ones."}, "notes": ["The change that spin–orbit coupling makes to the gap is from HSE06 made self-consistent with it.", "In our tests on 16 gaps under 4 eV, HSE06 with the coupling was 0.2 eV narrower than measured on average, and it can be 1 eV narrower in an ionic crystal.", "Coordinates of k are in the reciprocal axes of the conventional cell."], "values": {"band_gap_eV": 2.88, "gap_type": "indirect", "valence_top_at": "zone-boundary point k = (1, 0, 0)", "conduction_bottom_at": "Γ", "least_direct_gap_eV": 2.95, "least_direct_gap_at": "Γ", "band_gap_with_spin_orbit_eV": 2.81, "gap_type_with_spin_orbit": "direct, or nearly so", "least_direct_gap_with_spin_orbit_eV": 2.81}, "structure": {"cell": {"a": 7.968, "c": 7.231}, "sites": [["K", "4c", 0, 0.5, 0], ["Ca", "2a", 0, 0, 0], ["Sn", "2b", 0, 0, 0.5], ["Se", "8i", 0.1794, 0.1794, 0.2846]], "relaxed_in": "r²SCAN+rVV10", "starting_structure": "a calculated one from the Alexandria database"}, "ground_state": {"method": "r²SCAN+rVV10", "program": "dft", "energy_above_hull_meV_per_atom": 32, "band_gap_eV": 2.35, "band_gap_with_spin_orbit_eV": 2.33, "magnetic_order": "none"}, "run_times": {"this_property": ["HSE06 single point with band energies, 2 runs (8 atoms): 19 s (3×3×3 k-mesh, bands at 1 k-point) and 21 s (45 k-points, bands at 7 k-points) on 16 vCPUs (Intel Xeon).", "HSE06+SOC single point with band energies (8 atoms, 3×3×3 k-mesh, bands at 1 k-point): 42 s on 16 vCPUs (AMD EPYC).", "Together these used 22 vCPU-minutes."]}}